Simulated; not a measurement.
{"formula": "La8RuCu2", "space_group": "C2/m", "property": "relaxed structure and formation energy", "method": {"name": "r²SCAN", "program": "dft", "known_error": "On alloys and other crystals with few anions or none in our tests, it missed measured formation enthalpies by 0.05 eV per atom and volumes by 1.5% on average. Its competing phases and elements may have used any of our builds. Put on one zero, their energies agreed within 0.13 meV per atom in nine of ten, but about one magnetic run in fifty ended in another state."}, "notes": ["DFT took every step of the relaxation. No distortion of lower symmetry was looked for, except any that an order of spins or orbitals brings, so the crystal may be unstable against one.", "The hull is built from a list of measured and predicted phases of these elements, in the same method. Most of those were relaxed by a learned potential and then loosely by DFT, which in a few left the potential's cell as it was.", "In our tests the cohesive energies of 22 transition metals missed by 0.4 eV per atom on average, and a compound carries its elements' errors in proportion.", "The states at the Fermi level are averaged over about 0.1 eV.", "A label such as La1 counts that element's sites, in the structure's order.", "The formation energy is relative to double hcp La, hcp Ru and fcc Cu.", "Our list of phases has no other structure of this formula, so none was compared."], "structure": {"cell": {"a": 17.852, "b": 4.974, "c": 7.376, "beta": 92.55}, "sites": [["La", "4i", 0.0911, 0, 0.4626], ["La", "4i", 0.1516, 0, 0.982], ["La", "4i", 0.2876, 0, 0.6633], ["La", "4i", 0.4806, 0, 0.2234], ["Ru", "2a", 0, 0, 0], ["Cu", "4i", 0.3085, 0, 0.2675]], "relaxed_in": "r²SCAN", "before_relaxation": {"source": "a calculated one from the Alexandria database", "space_group": "C2/m", "cell": {"a": 18.089, "b": 4.916, "c": 7.433, "beta": 92.35}, "sites": [["La", "4i", 0.0935, 0, 0.4712], ["La", "4i", 0.1507, 0, 0.9863], ["La", "4i", 0.2867, 0, 0.663], ["La", "4i", 0.4859, 0, 0.2268], ["Ru", "2a", 0, 0, 0], ["Cu", "4i", 0.3123, 0, 0.2674]]}}, "values": {"formation_energy_eV_per_atom": -0.108, "energy_above_hull_meV_per_atom": 66, "cohesive_energy_eV_per_atom": 4.25, "band_gap_eV": 0.0, "states_at_fermi_level_per_eV_per_atom": 0.98, "unenhanced_sommerfeld_coefficient_mJ_per_K2_per_mol_of_atoms": 2.31, "density_g_per_cm3": 6.8, "volume_Å3_per_atom": 29.74, "magnetic_order": "none", "dimensions_of_bonding": 3, "is_polar": false, "nearest_neighbours_Å": {"La–Ru": 2.72, "La–Cu": 2.96, "La–La": 3.32}, "neighbours": {"La1": "10 La at 3.32 to 3.93 Å, 2 Cu at 3.61 Å and 1 Ru at 3.71 Å", "La2": "1 Ru at 2.72 Å, 3 Cu (2 at 3.19 and 1 at 3.43 Å) and 7 La at 3.45 to 3.93 Å", "La3": "3 Cu (1 at 2.96 and 2 at 3.08 Å) and 8 La at 3.45 to 3.75 Å", "La4": "2 Ru at 3.01 Å, 1 Cu at 3.10 Å and 7 La at 3.40 to 3.71 Å", "Ru": "8 La (2 at 2.72, 4 at 3.01 and 2 at 3.71 Å)", "Cu": "9 La at 2.96 to 3.61 Å"}, "lowest_mixture_of_other_formulas": [{"formula": "La2Cu", "space_group": "Pnma", "share_of_atoms": 0.545, "formation_energy_eV_per_atom": -0.115, "structure_is_by_analogy": true}, {"formula": "La4Ru", "space_group": "I4_1/amd", "share_of_atoms": 0.455, "formation_energy_eV_per_atom": -0.244, "structure_is_from": "Alexandria"}], "energy_above_that_mixture_meV_per_atom": 66}, "notes_on_the_results": {"notes": ["No lower state came from starting with parallel or opposed spins."]}, "run_times": {"relaxation_and_ground_state": ["The learned potential PET-MAD, first guess at the structure, which DFT may not use (11 atoms): 22 s on 4 vCPUs (AMD EPYC).", "r²SCAN single point, 10 runs (11 atoms): from 20 s (135 k-points, light settings) to 65 s (36 k-points, spin-polarised) on 4 vCPUs (AMD EPYC), summing to 5.2 min.", "r²SCAN single point, 36 runs: from 14 s (11 atoms, 288 k-points) to 93 s (22 atoms, 64 k-points, spin-polarised, light settings) on 16 vCPUs (AMD EPYC), summing to 18 min.", "r²SCAN relaxation, 5 runs (11 atoms): from 14 s (120 k-points, 2 steps) to 2.0 min (120 k-points, spin-polarised, 11 steps) on 16 vCPUs (AMD EPYC), summing to 4.6 min.", "r²SCAN single point with band energies (11 atoms, 162 k-points, bands at 225 k-points): 21 s on 16 vCPUs (AMD EPYC).", "Together these used 6.4 vCPU-hours."]}}